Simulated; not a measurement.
{"molecule": "CoCl2(AsH3)", "what": "The cross section and rate for the ionisation of (arsine)dichlorocobalt by electrons, with its polarisability, in the gas", "formula": "H3AsCl2Co", "ligands": {"AsH3": "arsine"}, "about": "Each species is calculated as one molecule in vacuum, in its lowest form found. Molecules are chosen to fill series, and some have never been made.", "series": ["The ions of MCl2(AsH3), in the gas", "The ions of CoCl2L (L neutral), in the gas"], "method": {"structure": "The lowest form found of the neutral, a quartet, from starts that the learned potential OrbMol-v2 proposed. It was relaxed in ωB97X-D3(BJ), in PySCF.", "cross_section": "The binary-encounter-Bethe (BEB) model of Kim and Rudd (Phys. Rev. A 50, 3954), a formula with no fitted constant, on the binding and kinetic energies of Hartree–Fock orbitals from PySCF 2.15.1. Those are in def2-TZVP. The level with the largest share (48%) of the orbital that ωB97X-D3(BJ)'s ion lacks is moved to ωB97M-V's vertical ionisation energy, as is any that lies above that, and the others keep Hartree–Fock's energies, which are often too deep. The rates depend strongly on those levels, so they're rougher than the peak. It's the total over all the ions that a collision gives, but leaves out excitation followed by autoionisation. Orbitals of like energies are listed together. Atoms beyond Ne have that basis uncontracted, and SBKJC core potentials, after Huo and Kim (Chem. Phys. Lett. 319, 576). Ionisation from those cores is left out.", "on_G₀W₀'s_levels": "The same sum, on ωB97X-D3(BJ)'s orbitals in that basis, with their binding energies from PySCF's G₀W₀ (density-fitted, by analytic continuation), and with no level moved. Each estimates a band of the photoelectron spectrum, without spin–orbit coupling, though beyond about 20 eV a real band often breaks up into satellites. Levels that DFT puts deeper than 40 eV only keep DFT's energies, and are marked so. A level's make-up is Löwdin's, in the free atoms' orbitals. Each spin has levels of its own, which only roughly stand for the ion's multiplets.", "dipole_and_polarisability": "ωB97M-V without its VV10 term, in PySCF, with all electrons in x2c-TZVPPall and diffuse functions. The polarisability is the electronic part alone, from the dipole in small static fields."}, "checks_against_measurements": ["On 1 measured peak cross section of a transition metal's compound, BEB on Hartree–Fock's levels is off by 0.30 Å² (2.0%), but that is too few to judge. BEB on G₀W₀'s levels is off by 9.7%.", "The rates, and the cross sections away from the peak, aren't checked.", "On 23 measured first photoelectron bands of transition metals' compounds (mostly closed shells), G₀W₀ is off by a mean of 0.25 eV (2.6%) and at most 0.7 eV, which passes the limit of 5% that was set beforehand. Their deeper levels aren't checked.", "On 16 measured polarisabilities (of hydrides, halides, three metallocenes and OsO4), ωB97M-V is off by a mean of 0.31 Å³ (3.6%), which passes the limit of 6% that was set beforehand, as do its trends. It had no case like this one, so this counts as unchecked."], "vertical_ionisation_energy_eV": {"ωB97M-V": 9.59, "PBE0-D3(BJ)": 9.22, "r²SCAN-D4": 8.75, "B2GP-PLYP-D3(BJ)": 9.48, "CCSD(T)": 9.4}, "Hartree–Fock_orbitals_[binding_eV,kinetic_eV,electrons]": [[10.8, 35.7, 1], [11.4, 39.8, 1], [11.5, 31.3, 3], [11.6, 23.5, 1], [11.9, 22.0, 2], [12.5, 24.4, 2], [12.5, 28.0, 1], [12.7, 21.5, 1], [14.1, 29.3, 1], [14.2, 23.8, 1], [15.3, 16.2, 2], [15.3, 22.5, 2], [16.4, 194.2, 1], [16.6, 172.4, 1, "moved to the ionisation energy"], [19.2, 213.1, 2], [20.7, 214.2, 3], [24.7, 10.1, 1], [24.8, 12.7, 1], [28.2, 15.4, 3], [28.5, 19.5, 1], [78.3, 113.9, 3], [88.3, 116.3, 3], [122.3, 60.1, 1], [130.7, 60.9, 1]], "BEB_cross_section_Å²": {"10 eV": 0.00789, "12 eV": 0.235, "15 eV": 1.98, "20 eV": 5.36, "30 eV": 9.74, "50 eV": 13.2, "70 eV": 13.8, "100 eV": 13.4, "200 eV": 10.6, "500 eV": 6.34, "1000 eV": 3.89}, "its_peak": {"eV": 71, "Å²": 13.9}, "BEB_rate_coefficient_for_Maxwellian_electrons_m³_per_s": {"kT = 2 eV": {"value": 2.7e-16, "with_the_methods'_highest_and_lowest_ionisation_energies": [2.7e-16, 2.9e-16]}, "kT = 3 eV": {"value": 2.6e-15, "with_the_methods'_highest_and_lowest_ionisation_energies": [2.6e-15, 2.6e-15]}, "kT = 5 eV": {"value": 1.8e-14, "with_the_methods'_highest_and_lowest_ionisation_energies": [1.8e-14, 1.9e-14]}, "kT = 10 eV": {"value": 9.7e-14, "with_the_methods'_highest_and_lowest_ionisation_energies": [9.7e-14, 9.8e-14]}}, "on_G₀W₀'s_levels": {"G₀W₀_levels_[binding_eV,kinetic_eV,electrons,make-up]": [[10.0, 59.1, 1, "53% Cl 3p, 23% As 4p"], [10.0, 92.0, 1, "65% Cl 3p, 33% Co 3d"], [10.6, 53.0, 1, "90% Cl 3p"], [10.6, 69.8, 1, "74% Cl 3p, 24% Co 3d"], [10.7, 47.2, 1, "92% Cl 3p"], [11.1, 26.7, 2, "92% Cl 3p"], [11.4, 24.1, 1, "97% Cl 3p"], [11.5, 38.0, 1, "88% Cl 3p"], [11.6, 154.3, 1, "74% Co 3d, 23% Cl 3p"], [11.7, 30.8, 1, "83% Cl 3p"], [11.9, 27.5, 1, "95% Cl 3p"], [12.1, 48.8, 1, "40% Cl 3p, 30% As 4p"], [12.1, 90.8, 1, "40% Co 3d, 32% Cl 3p"], [12.7, 92.0, 1, "35% Co 3d, 26% As 4p"], [13.1, 194.9, 1, "88% Co 3d"], [13.5, 48.7, 1, "48% Cl 3p"], [14.0, 98.0, 1, "42% Co 3d, 21% As 4p"], [14.5, 184.6, 2, "84% Co 3d"], [14.6, 56.1, 1, "37% As 4p, 36% H 1s"], [14.6, 62.9, 1, "35% As 4p, 34% H 1s"], [14.8, 17.7, 2, "49% H 1s, 46% As 4p"], [14.8, 172.2, 1, "78% Co 3d"], [22.4, 10.5, 2, "62% As 4s, 34% H 1s"], [23.9, 15.9, 4, "93% Cl 3s"], [68.9, 113.8, 3, "100% Co 3p", "DFT's"], [73.1, 115.4, 3, "100% Co 3p", "DFT's"], [107.1, 59.9, 1, "99% Co 3s", "DFT's"], [111.1, 60.5, 1, "99% Co 3s", "DFT's"]], "BEB_cross_section_Å²": {"10 eV": 0.000787, "12 eV": 0.491, "15 eV": 2.36, "20 eV": 5.67, "30 eV": 10.1, "50 eV": 13.8, "70 eV": 14.6, "100 eV": 14.4, "200 eV": 11.7, "500 eV": 7.14, "1000 eV": 4.4}, "its_peak": {"eV": 76, "Å²": 14.7}, "BEB_rate_coefficient_for_Maxwellian_electrons_m³_per_s": {"kT = 2 eV": 3.4e-16, "kT = 3 eV": 3e-15, "kT = 5 eV": 2e-14, "kT = 10 eV": 1e-13}, "agreement": "Its first level, at 9.98 eV, is 4% above ωB97M-V's vertical ionisation energy. Its peak is 6% above that on Hartree–Fock's levels, and its rate at kT = 3 eV is 17% above theirs."}, "in_ωB97M-V": {"dipole_moment_D": 4.89, "mean_polarisability_Å³": 13.3}, "atoms_in_ωB97X-D3(BJ)_Å": "Co 0.000 0.000 0.000; Cl -0.655 -1.958 0.582; Cl -0.141 2.133 -0.244; As 2.298 -0.341 -0.910; H 3.415 0.378 -0.214; H 2.560 0.146 -2.304; H 2.923 -1.701 -1.012", "run_times": ["ωB97X-D3(BJ) relaxations of a neutral species, with its vibrations, and its single points in four functionals and with spin–orbit coupling, and its ions at that structure, its Hartree–Fock orbitals and its dipole in small fields, in PySCF (7 atoms): 2,212 s on 4 vCPUs (AMD EPYC).", "ωB97X-D3(BJ) single points of a neutral and its cation, with the neutral's Hartree–Fock orbitals and G0W0 levels, in PySCF (7 atoms): 207 s on 4 vCPUs (AMD EPYC)."]}